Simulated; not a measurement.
{"formula": "SrPtGe", "space_group": "P2_13", "property": "electron–phonon coupling and superconductivity", "method": {"name": "Harmonic phonons and their coupling to the electrons by linear response in PBEsol, with spin–orbit coupling, and then the isotropic Eliashberg equations, with an assumed μ* of 0.13, the conventional value (arXiv:cond-mat/9604124), which we take at the phonons' root mean square energy", "program": "dft", "known_error": "In our tests on 11 heavy superconductors it gave 0.4 to 3.4 times the measured transition temperatures, and typically 0.8 times."}, "notes": ["The mesh of phonons stands for a supercell 11 Å wide. The electrons' smearing of 0.4 eV, with which the phonons were calculated, can hide a weak charge-density wave. For the sums over the Fermi surface, the phonons and their coupling were interpolated onto a much denser mesh.", "With an eighth of the points on the mesh for the Fermi surface, λ comes out within 1%. The full mesh's density of states is within 3% of the converged one. The phonons' own mesh wasn't refined. At q = (0.5, 0, 0) and q = (0.5, 0.5, 0.5) in the reciprocal axes of the cell that is given, where a distortion would double the primitive cell, the phonons are merely interpolated, so an instability there could be missed.", "A transition temperature of zero means that none was found down to 0.1 K.", "It's in PBEsol since we don't run r²SCAN's linear response with spin–orbit coupling."], "caution": "Some of these results are doubtful; see the notes after them.", "structure": {"cell": {"a": 6.627}, "sites": [["Sr", "4a", 0.1176, 0.1176, 0.1176], ["Pt", "4a", 0.8336, 0.8336, 0.8336], ["Ge", "4a", 0.4156, 0.4156, 0.4156]], "relaxed_in": "r²SCAN", "starting_structure": "a calculated one from the Materials Project"}, "values": {"electron_phonon_coupling_lambda": 0.2, "lambda_by_the_element_that_moves": {"Sr": 0.06, "Pt": 0.09, "Ge": 0.05}, "three_lowest_branches_share_of_lambda_percent": 19, "most_strongly_coupled_share_of_the_zone_that_gives_half_of_lambda_percent": 41, "superconducting_temperature_K": 0.0, "superconducting_temperature_at_other_mu_star_K": {"0.10": 0, "0.16": 0}, "superconducting_temperature_anisotropic_K": 0.0, "sommerfeld_coefficient_with_phonon_enhancement_mJ_per_K2_per_mol_of_formula_units": 1.6, "states_of_both_spins_at_fermi_level_per_eV_per_atom": 0.19, "plasma_energy_eV": 2.6, "root_mean_square_fermi_speed_1e6_m_per_s": 0.56, "coupling_weighted_logarithmic_mean_phonon_energy_meV": 10, "coupling_weighted_root_mean_square_phonon_energy_meV": 14, "lambda_times_mean_square_phonon_energy_meV2": 41, "phonon_energy_below_which_half_of_lambda_lies_meV": 11, "highest_phonon_energy_meV": 32}, "ground_state": {"method": "r²SCAN", "program": "dft", "energy_above_hull_meV_per_atom": 0, "magnetic_order": "none"}, "notes_on_the_results": {"notes": ["The values aren't for the structure given, but for the one to which it relaxes again in PBEsol without spin–orbit coupling, where its volume is 1.8% smaller."]}, "run_times": {"this_property": ["PBEsol single point, 2 runs (12 atoms): 6 s (32 k-points) and 23 s (432 k-points) on 4 vCPUs (AMD EPYC).", "PBEsol relaxation (12 atoms, 128 k-points, 5 steps): 19 s on 4 vCPUs (AMD EPYC).", "PBEsol+SOC DFPT electron–phonon coupling with its ground state, Boltzmann resistivity and Eliashberg equations (12 atoms, 108 k-points, 4-point q-mesh, 2,048-point fine k- and q-mesh): 62 min on 60 vCPUs (Intel Xeon).", "Together these used 62 vCPU-hours."]}}